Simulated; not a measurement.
{"formula": "K3BiSe3", "space_group": "P2_13", "property": "spin–orbit splittings at the band edges", "method": {"name": "r²SCAN with spin–orbit coupling", "program": "dft", "known_error": "In our tests on 11 semiconductors with no atom heavier than tellurium, r²SCAN's split-off energies were typically 5% under the measured ones (in Carrier and Wei, arXiv:cond-mat/0403409), while its gaps are usually too narrow, and its spin splittings have had only one test against measurement (Sakano et al., arXiv:1205.3005)."}, "notes": ["The bands, and so the gap, were made self-consistent with spin–orbit coupling, with no atom moved.", "Coordinates of k are in the reciprocal axes of the conventional cell.", "The remaining notes are on the crystal's structure and ground state.", "Without spin–orbit coupling, the gap in r²SCAN+rVV10 of a compound of Pb, Bi or Po can be far wider than the real one, as it is in PbTe and Bi₂Te₃.", "With spin–orbit coupling a gap in r²SCAN+rVV10 is usually too narrow, so it needn't be nearer the real one than the gap without."], "caution": "The crystal's structure or ground state is in some doubt; see the notes after the results.", "values": {"r²SCAN_gap_without_the_coupling_eV": 2.42, "r²SCAN_gap_with_the_coupling_eV": 2.03, "valence_top_at": "near k = (0.17, 0.17, 0)", "conduction_bottom_at": "X", "valence_spin_splitting_meV": 18, "conduction_spin_splitting_meV": 0, "conduction_spin_splitting_coefficient_α_eV_Å": 0.07}, "structure": {"cell": {"a": 9.685}, "sites": [["K", "4a", 0.0715, 0.0715, 0.0715], ["K", "4a", 0.3155, 0.3155, 0.3155], ["K", "4a", 0.8243, 0.8243, 0.8243], ["Bi", "4a", 0.538, 0.538, 0.538], ["Se", "12b", 0.0006, 0.2253, 0.3859]], "relaxed_in": "r²SCAN+rVV10", "starting_structure": "a measured one from the Crystallography Open Database"}, "ground_state": {"method": "r²SCAN+rVV10", "program": "dft", "energy_above_hull_meV_per_atom": 0, "magnetic_order": "none"}, "notes_on_the_results": {"notes": ["Without the coupling, neither edge is a threefold level that lies clear of the other bands, so no split-off energy is given.", "Spins at the valence edge: the band's two branches lie 18 meV apart. The edge lies 0.153 Å⁻¹ from Γ, where time reversal makes them meet, and 7.8 meV higher than the band there. At Γ the level is fourfold, or nearly, so no one linear coefficient describes it.", "Spins at the conduction edge: the band's two branches lie within 1 meV of each other. Near X they part by 2αk, with a linear coefficient α of 0.07 eV Å along [1 0 0] and next to nothing across it. The spins keep mostly to one axis, along [1 0 0]. Their component along it makes up 100% of their squared length, with each direction of k weighted by its splitting squared. The points that are equivalent to it, or nearly, have other axes, and over them all the share is 33%. Rashba's pattern makes up 0% of the spins' squared length, with the same weights.", "The remaining notes are on the crystal's structure and ground state.", "The ground state's band edges weren't searched for again with spin–orbit coupling, so its gap with that may be too wide."]}, "run_times": {"this_property": ["r²SCAN single point (28 atoms, 3×3×3 k-mesh): 22 s on 4 vCPUs (AMD EPYC 9R45).", "r²SCAN single point (28 atoms, 54 k-points): 47 s on 4 vCPUs (AMD EPYC).", "r²SCAN single point with band energies, 3 runs (28 atoms, 3×3×3 k-mesh): from 34 s (bands at 20 k-points) to 42 s (bands at 27 k-points) on 16 vCPUs (AMD EPYC), summing to 1.9 min.", "r²SCAN single point with band energies (28 atoms, 3×3×3 k-mesh, bands at 4 k-points): 30 s on 4 vCPUs (AMD EPYC).", "r²SCAN+SOC single point with band energies (28 atoms, 3×3×3 k-mesh, with a search for the band edges over many further k-points): 3.3 min on 16 vCPUs (AMD EPYC).", "Together these used 89 vCPU-minutes."]}}